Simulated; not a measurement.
{"material": "amorphous SiO₂/largely crystalline HfO₂ with an oxide layer of W, at 3.6×10¹⁴ cations/cm²", "family": "thinner and thicker dipole layers between amorphous silica and largely crystalline hafnia", "design": {"dopant": "W", "codopant": null, "share": 50, "cations": 4}, "added_cations_1e14_per_cm2": {"W": 3.63}, "method": "Learned potentials made this structure. NEP89 quenched the two films, and PET-MAD relaxed them, and then, with every mass set to 25 u, melted the middle of the stack at 5000 K, held it at 3200 K for 4.5 ps, cooled it to 1400 K in 9 ps and then to 100 K, and relaxed it. r²SCAN in our DFT code at 500 eV (PAW, Γ point, dipole correction) then relaxed it for up to 12 steps, towards 0.12 eV/Å. Atoms tagged 0 stayed where the potentials put them, and those tagged 2 moved as one body. The undoped stacks' and crystalline oxides' values were calculated beforehand in our DFT code, with the same PAW files. A threshold shift is the vacuum step of a blank, which is the same stack with a layer of HfO₂, less this stack's. The blank's layer has as many cations as this one. What HSE06 adds to the blank is taken from a blank with eight. No cell was tested for whether bonds still join the silica to the hafnia.", "check_against_measurements": {"summary": "At these doses this method failed its check, on La, Al and Y. With 4 cations their shifts from the blank were 0.165 V off (root mean square), where predicting no shift gives 0.166, and with 12 they were 0.37 V off, against 0.29. From the stack with no layer, which wasn't the check's zero, they were 0.05 and 0.20 V off. At both doses the three came out in the measured order, and differences between them were 0.04 and 0.31 V off, against 0.26 and 0.47 for predicting none. The measured values were interpolated or scaled from other doses. The other elements, and the gap, thickness and energy, are unchecked.", "properties": {}}, "limits": "There is no silicon channel, gate metal or fixed charge, and the layer was put at the interface by hand. The potentials have no explicit long-range electrostatics. PET-MAD's energies favour large dipoles more than r²SCAN's do, so it probably exaggerates differences between layers. The slab's free faces can set its gap. The melt's height is fixed by an assumed volume for each oxide, which the added thickness mostly repeats.", "zero_of_the_shifts": "The blank only adds HfO₂ to HfO₂, which should shift nothing, yet its vacuum step lies 0.21 ± 0.05 V from that of the stack with no layer, for an unknown cause. So the zero of these shifts is unsure by about that much, and those from the blank were mostly more negative than the measured ones. This layer's mean shift is negative from the blank and positive from the stack with no layer, so the calculation doesn't show which way it moves a threshold.", "cells": 126, "threshold_shift_V": {"mean": -0.189, "standard_error": 0.075}, "added_thickness_angstrom": {"mean": 2.286, "standard_error": 0.028}, "slab_gap_r2SCAN_plus_HSE06_opening_eV": {"mean": 3.97, "standard_error": 0.043}, "energy_per_cation_from_crystalline_oxide_eV": {"mean": 0.142, "standard_error": 0.059}, "single_cells_shifts_V": [-1.05, -0.18, 0.12, -0.58, -0.25, 0.43, -1.24, 0.5, -1.5, 0.32, 0.21, -0.21, -3.6, -1.3, -0.88, 0.67, -0.42, -0.85, 0.14, -0.48, 1.61, -0.88, -1.25, -0.32, -0.53, -0.02, -0.22, -1.6, -0.3, -0.46, -0.77, -1.03, 0.14, 0.36, 0.36, -2.12, 1.27, 0.06, -0.63, 0.2, -1.27, -0.64, -0.51, 1.79, 1.22, 0.12, -0.15, 0.03, 1.3, -0.94, 0.69, 0.98, -0.5, 1.81, -0.56, -0.6, 0.13, 0.22, -0.78, -1.23, 0.88, -0.57, 0.6, -0.49, -2.14, 0.17, 0.31, 0.51, -0.15, 0.15, -0.8, 0.25, -0.81, -0.03, 0.34, 0.12, -0.66, -0.7, 1.15, 0.23, -0.09, 0.36, 0.25, -0.09, 1.27, 0.26, 0.47, -0.88, 0.22, -0.34, -1.03, 0.6, 0.95, 0.09, -0.87, -0.71, -0.5, -0.72, -0.28, 0.15, -0.08, 0.53, 1.4, -1.55, -0.41, -0.76, -0.98, -0.54, -1.6, -0.52, -1.3, -0.09, 0.69, -0.03, -0.34, 0.25, 0.61, -1.18, -0.09, -0.92, -0.01, -0.67, -0.6, 0.36, 0.88, 0.9], "report": "Means over 126 cells, each ± its standard error. Learned potentials melted, quenched and relaxed them, and r²SCAN relaxed their middles further.\nLeft out: 2 because the gap was under 0.2 eV.\nThreshold shift from the blank: −0.19 ± 0.07 V. Single cells scatter by 0.84 V, with quartiles of −0.71, −0.15 and +0.30 V.\nThat is a dipole of −0.14 ± 0.05 D for each added cation, counted positive where the hafnia's side is positive.\nFrom the stack with no layer, the shift would be +0.02 ± 0.07 V. At this dose that zero came nearer the measurements, on the three elements that were compared. The two zeros give opposite signs here.\nFormal ionic charges on the same atoms, with no electronic screening, would give +0.18 ± 0.39 V from the blank.\nIn 4 of the cells, HSE06 at fixed atoms moves the shift by −0.04 ± 0.01 V. That isn't included.\nNo measured shift was compared for W.\nW: effective coordination number 4.4, with W–O bonds of 1.83 Å. Of its oxygens, 18% also bind Si and 65% Hf. Its depths have a standard deviation of 1.4 Å.\nAgainst the stack with no layer, Si–O–Si bridges change by +0.9 ± 0.2 a cell, and oxygens on just one Si by −1.8 ± 0.3. Against the blank, whose HfO₂ itself opens about two bridges, they change by +2.5 ± 0.2 and −4.9 ± 0.3.\nThickness added to the stack with no layer: +2.29 ± 0.03 Å. The melt was held 2.07 Å taller, by an assumed 57.0 Å³ for each added cation with its oxygen, so this thickness mostly repeats an input.\nGap of the whole slab: 3.97 ± 0.04 eV, against 5.13 in the blank. It is r²SCAN's mean of 2.91 eV, plus the 1.06 eV that HSE06 adds in 4 of the cells.\nIn r²SCAN the highest filled state lies 95% on O, with 50% in the two unmelted outer layers. In r²SCAN the lowest empty state lies 55% on W, 39% on O, 5% on Hf, with 1% in the two unmelted outer layers. A state's shares are as our DFT code divides it among the atoms, and another division would give other shares.\nEnergy to take in a cation from WO₃ (space group 14, relaxed in r²SCAN in VASP): +0.14 ± 0.06 eV. It includes what the fast quench leaves in the glass.\nThe blank's layer has as many cations as this one. What HSE06 adds to the blank is taken from a blank with eight. No cell was tested for whether bonds still join the silica to the hafnia.\nr²SCAN's root mean square force on the melted atoms was 0.18 eV/Å before it relaxed them. The largest force left in a cell has a median of 0.10 eV/Å, and is at most 1.63.", "run_times": ["melt and quench of 2 cells with the learned potential PET-MAD, 64 runs (160 atoms): 2,167 to 4,503 s each on 4 vCPUs (AMD EPYC, Intel Xeon).", "r²SCAN relaxation in our DFT code, 128 runs (160 atoms): 120 to 863 s each on 16 vCPUs (AMD EPYC, Intel Xeon).", "HSE06 single point in our DFT code, 4 runs (160 atoms): 440 to 1,287 s each on 16 vCPUs (AMD EPYC, Intel Xeon)."]}